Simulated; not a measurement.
{"series": "Responses to fields and strains: ZnO with 4 X on cation sites, in a cell of 48 formula units, as a film at -3% strain", "what_changes": "the element X", "about": "These values are gathered from the members' own records, and the series may have further members that aren't given here. A pair of members is compared in the methods that have both. The methods disagree on it if two put it in opposite orders, each by more than any stated margin, and it's otherwise too close to tell if one is within that margin. Signs are counted likewise. A percentage is null where the mean size is within the margin. Agreement between methods doesn't show that they're right.", "quantities": [{"quantity": "the wurtzite phase's static permittivity along c", "methods_and_checks": ["DFT, for one domain at 0 K, from structures that the learned potential PET-MAD proposed. Each functional has its own relaxations. Against measurements, the static permittivity of stress-free cells in r²SCAN+rVV10 had errors of +12 to +18% (2 values) in ZnO and its alloys."], "members": [{"member": "Be", "r²SCAN+rVV10": 8.87, "r²SCAN": 9.01, "PBEsol": 9.92, "LDA": 9.26}, {"member": "Ca", "r²SCAN+rVV10": 8.89, "r²SCAN": 9.01, "PBEsol": 9.95, "LDA": 9.32}, {"member": "Cd", "note": "Its own record lists a doubt. In PBEsol and LDA the wurtzite phase's gap is under 0.6 eV, where a functional's error in the gap can weigh heavily on the responses.", "r²SCAN+rVV10": 9.29, "r²SCAN": 9.4, "PBEsol": 10.83, "LDA": 10.08}], "agreement": {"margin": 0.05, "all methods": {"on_each_member's_sign": {"agree": 3, "disagree": 0}, "on_each_pair's_order": {"agree": 2, "disagree": 0, "too_close_to_tell": 1}}, "r²SCAN against r²SCAN+rVV10": {"on_each_member's_sign": {"agree": 3, "disagree": 0}, "on_each_pair's_order": {"agree": 2, "disagree": 0, "too_close_to_tell": 1}, "mean_difference": 0.123, "mean_absolute_difference_as_percent_of_the_mean_size": 1.4, "mean_absolute_difference_in_changes_between_members_as_percent_of_their_mean_size": 7.1}, "PBEsol against r²SCAN+rVV10": {"on_each_member's_sign": {"agree": 3, "disagree": 0}, "on_each_pair's_order": {"agree": 2, "disagree": 0, "too_close_to_tell": 1}, "mean_difference": 1.22, "mean_absolute_difference_as_percent_of_the_mean_size": 13.5, "mean_absolute_difference_in_changes_between_members_as_percent_of_their_mean_size": 116.7}, "LDA against r²SCAN+rVV10": {"on_each_member's_sign": {"agree": 3, "disagree": 0}, "on_each_pair's_order": {"agree": 2, "disagree": 0, "too_close_to_tell": 1}, "mean_difference": 0.537, "mean_absolute_difference_as_percent_of_the_mean_size": 6.0, "mean_absolute_difference_in_changes_between_members_as_percent_of_their_mean_size": 95.2}}}, {"quantity": "the wurtzite phase's e33, in C/m²", "methods_and_checks": ["DFT, for one domain at 0 K, from structures that the learned potential PET-MAD proposed. Each functional has its own relaxations. Against measurements, the constants e of stress-free cells in r²SCAN+rVV10 had errors of +9 to +43% (3 values) in ZnO and its alloys."], "members": [{"member": "Be", "r²SCAN+rVV10": 0.94, "r²SCAN": 0.88, "PBEsol": 0.88, "LDA": 0.96}, {"member": "Ca", "r²SCAN+rVV10": 1.02, "r²SCAN": 0.96, "PBEsol": 0.92, "LDA": 1.0}, {"member": "Cd", "note": "Its own record lists a doubt. In PBEsol and LDA the wurtzite phase's gap is under 0.6 eV, where a functional's error in the gap can weigh heavily on the responses.", "r²SCAN+rVV10": 1.02, "r²SCAN": 0.96, "PBEsol": 0.96, "LDA": 1.04}], "agreement": {"margin": 0.015, "all methods": {"on_each_member's_sign": {"agree": 3, "disagree": 0}, "on_each_pair's_order": {"agree": 2, "disagree": 0, "too_close_to_tell": 1}}, "r²SCAN against r²SCAN+rVV10": {"on_each_member's_sign": {"agree": 3, "disagree": 0}, "on_each_pair's_order": {"agree": 2, "disagree": 0, "too_close_to_tell": 1}, "mean_difference": -0.06, "mean_absolute_difference_as_percent_of_the_mean_size": 6.0, "mean_absolute_difference_in_changes_between_members_as_percent_of_their_mean_size": 0.0}, "PBEsol against r²SCAN+rVV10": {"on_each_member's_sign": {"agree": 3, "disagree": 0}, "on_each_pair's_order": {"agree": 2, "disagree": 0, "too_close_to_tell": 1}, "mean_difference": -0.0733, "mean_absolute_difference_as_percent_of_the_mean_size": 7.4, "mean_absolute_difference_in_changes_between_members_as_percent_of_their_mean_size": 50.0}, "LDA against r²SCAN+rVV10": {"on_each_member's_sign": {"agree": 3, "disagree": 0}, "on_each_pair's_order": {"agree": 2, "disagree": 0, "too_close_to_tell": 1}, "mean_difference": 0.00667, "mean_absolute_difference_as_percent_of_the_mean_size": 2.0, "mean_absolute_difference_in_changes_between_members_as_percent_of_their_mean_size": 50.0}}}, {"quantity": "the wurtzite phase's d33 with its plane clamped, in pm/V", "methods_and_checks": ["DFT, for one domain at 0 K, from structures that the learned potential PET-MAD proposed. Each functional has its own relaxations. Against measurements, the constants d of stress-free cells in r²SCAN+rVV10 had errors of +71 to +122% (2 values) in ZnO and its alloys."], "members": [{"member": "Be", "r²SCAN+rVV10": 3.16, "r²SCAN": 2.99, "PBEsol": 3.09, "LDA": 3.06}, {"member": "Ca", "r²SCAN+rVV10": 4.02, "r²SCAN": 3.84, "PBEsol": 3.73, "LDA": 3.68}, {"member": "Cd", "note": "Its own record lists a doubt. In PBEsol and LDA the wurtzite phase's gap is under 0.6 eV, where a functional's error in the gap can weigh heavily on the responses.", "r²SCAN+rVV10": 3.72, "r²SCAN": 3.56, "PBEsol": 3.62, "LDA": 3.56}], "agreement": {"margin": 0.05, "all methods": {"on_each_member's_sign": {"agree": 3, "disagree": 0}, "on_each_pair's_order": {"agree": 3, "disagree": 0}}, "r²SCAN against r²SCAN+rVV10": {"on_each_member's_sign": {"agree": 3, "disagree": 0}, "on_each_pair's_order": {"agree": 3, "disagree": 0}, "mean_difference": -0.17, "mean_absolute_difference_as_percent_of_the_mean_size": 4.7, "mean_absolute_difference_in_changes_between_members_as_percent_of_their_mean_size": 2.3}, "PBEsol against r²SCAN+rVV10": {"on_each_member's_sign": {"agree": 3, "disagree": 0}, "on_each_pair's_order": {"agree": 3, "disagree": 0}, "mean_difference": -0.153, "mean_absolute_difference_as_percent_of_the_mean_size": 4.2, "mean_absolute_difference_in_changes_between_members_as_percent_of_their_mean_size": 25.6}, "LDA against r²SCAN+rVV10": {"on_each_member's_sign": {"agree": 3, "disagree": 0}, "on_each_pair's_order": {"agree": 3, "disagree": 0}, "mean_difference": -0.2, "mean_absolute_difference_as_percent_of_the_mean_size": 5.5, "mean_absolute_difference_in_changes_between_members_as_percent_of_their_mean_size": 27.9}}}, {"quantity": "the wurtzite phase's thickness coupling kt², in %", "methods_and_checks": ["DFT, for one domain at 0 K, from structures that the learned potential PET-MAD proposed. Each functional has its own relaxations. This quantity wasn't checked against measurements in ZnO."], "members": [{"member": "Be", "r²SCAN+rVV10": 3.6, "r²SCAN": 3.2, "PBEsol": 3.0, "LDA": 3.5}, {"member": "Ca", "r²SCAN+rVV10": 5.0, "r²SCAN": 4.4, "PBEsol": 3.8, "LDA": 4.3}, {"member": "Cd", "note": "Its own record lists a doubt. In PBEsol and LDA the wurtzite phase's gap is under 0.6 eV, where a functional's error in the gap can weigh heavily on the responses.", "r²SCAN+rVV10": 4.4, "r²SCAN": 4.0, "PBEsol": 3.5, "LDA": 4.0}], "agreement": {"margin": 0.15, "all methods": {"on_each_member's_sign": {"agree": 3, "disagree": 0}, "on_each_pair's_order": {"agree": 3, "disagree": 0}}, "r²SCAN against r²SCAN+rVV10": {"on_each_member's_sign": {"agree": 3, "disagree": 0}, "on_each_pair's_order": {"agree": 3, "disagree": 0}, "mean_difference": -0.467, "mean_absolute_difference_as_percent_of_the_mean_size": 10.8, "mean_absolute_difference_in_changes_between_members_as_percent_of_their_mean_size": 14.3}, "PBEsol against r²SCAN+rVV10": {"on_each_member's_sign": {"agree": 3, "disagree": 0}, "on_each_pair's_order": {"agree": 3, "disagree": 0}, "mean_difference": -0.9, "mean_absolute_difference_as_percent_of_the_mean_size": 20.8, "mean_absolute_difference_in_changes_between_members_as_percent_of_their_mean_size": 42.9}, "LDA against r²SCAN+rVV10": {"on_each_member's_sign": {"agree": 3, "disagree": 0}, "on_each_pair's_order": {"agree": 3, "disagree": 0}, "mean_difference": -0.4, "mean_absolute_difference_as_percent_of_the_mean_size": 9.2, "mean_absolute_difference_in_changes_between_members_as_percent_of_their_mean_size": 42.9}}}, {"quantity": "the wurtzite phase's C33, in GPa", "methods_and_checks": ["DFT, for one domain at 0 K, from structures that the learned potential PET-MAD proposed. Each functional has its own relaxations. Against measurements, the stiffness of stress-free cells in r²SCAN+rVV10 had errors of −19 to +14% (5 values) in ZnO and its alloys."], "members": [{"member": "Be", "r²SCAN+rVV10": 297.0, "r²SCAN": 293.0, "PBEsol": 286.0, "LDA": 314.0}, {"member": "Ca", "r²SCAN+rVV10": 254.0, "r²SCAN": 251.0, "PBEsol": 248.0, "LDA": 272.0}, {"member": "Cd", "note": "Its own record lists a doubt. In PBEsol and LDA the wurtzite phase's gap is under 0.6 eV, where a functional's error in the gap can weigh heavily on the responses.", "r²SCAN+rVV10": 275.0, "r²SCAN": 270.0, "PBEsol": 265.0, "LDA": 292.0}], "agreement": {"margin": 1.5, "all methods": {"on_each_member's_sign": {"agree": 3, "disagree": 0}, "on_each_pair's_order": {"agree": 3, "disagree": 0}}, "r²SCAN against r²SCAN+rVV10": {"on_each_member's_sign": {"agree": 3, "disagree": 0}, "on_each_pair's_order": {"agree": 3, "disagree": 0}, "mean_difference": -4.0, "mean_absolute_difference_as_percent_of_the_mean_size": 1.5, "mean_absolute_difference_in_changes_between_members_as_percent_of_their_mean_size": 4.7}, "PBEsol against r²SCAN+rVV10": {"on_each_member's_sign": {"agree": 3, "disagree": 0}, "on_each_pair's_order": {"agree": 3, "disagree": 0}, "mean_difference": -9.0, "mean_absolute_difference_as_percent_of_the_mean_size": 3.3, "mean_absolute_difference_in_changes_between_members_as_percent_of_their_mean_size": 11.6}, "LDA against r²SCAN+rVV10": {"on_each_member's_sign": {"agree": 3, "disagree": 0}, "on_each_pair's_order": {"agree": 3, "disagree": 0}, "mean_difference": 17.3, "mean_absolute_difference_as_percent_of_the_mean_size": 6.3, "mean_absolute_difference_in_changes_between_members_as_percent_of_their_mean_size": 2.3}}}]}